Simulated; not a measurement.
{"formula": "Li6Po2Se", "space_group": "I4/mmm", "property": "Bader charges", "method": {"name": "r²SCAN, with Bader's analysis of the density", "program": "our DFT code", "known_error": "In our tests on over 100 crystals, our DFT code's and VASP's mean charges of an element differed by 0.01 e in the median, and by about 0.3 e at most, in perchlorates, where our DFT code's match a calculation with all the electrons."}, "notes": ["A Bader charge is not an oxidation state: in a salt it's usually smaller, and in an alloy it also counts how the atoms share the space.", "Our own script averages the atoms' charges, and gives any maximum of the density on a bond between two like atoms of a non-metal or metalloid to those atoms.", "The values leave out spin–orbit coupling.", "The remaining notes are on the crystal's structure and ground state.", "Nearly all the compounds of Po from which the hull is built are copies of like elements' compounds, so a missing competing phase is likelier than usual.", "Without spin–orbit coupling, the gap in r²SCAN of a compound of Pb, Bi or Po can be far wider than the real one, as it is in PbTe and Bi₂Te₃.", "With spin–orbit coupling a gap in r²SCAN is usually too narrow, so it needn't be nearer the real one than the gap without."], "values": {"mean_charges_e": {"Li": 0.88, "Po": -1.74, "Se": -1.79}, "mean_basin_volumes_Å3": {"Li": 4.1, "Po": 63.4, "Se": 51.9}}, "structure": {"cell": {"a": 4.557, "c": 19.591}, "sites": [["Li", "4d", 0, 0.5, 0.25], ["Li", "8g", 0, 0.5, 0.0746], ["Po", "4e", 0, 0, 0.3378], ["Se", "2a", 0, 0, 0]], "relaxed_in": "r²SCAN", "starting_structure": "a guess, made by putting other elements into another crystal's structure, with its cell estimated from like compounds, by learned potentials and a fit to DFT's volumes"}, "ground_state": {"method": "r²SCAN", "program": "our DFT code", "energy_above_hull_meV_per_atom": 26, "magnetic_order": "none"}, "run_times": {"this_property": ["Our DFT code, r²SCAN single point with Bader charges (9 atoms, 243 k-points): 17 s on 4 vCPUs (Intel Xeon)."]}}